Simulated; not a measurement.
{"formula": "Mg6AlO8", "space_group": "Fm-3m", "property": "electric field gradients and quadrupole couplings", "method": {"name": "r²SCAN", "program": "dft", "known_error": "In our tests on 74 crystals, none a known magnet or with a U, 83 quadrupole couplings lay typically 10% from the measured ones, but small ones can be far off, and in four salts with nearly degenerate d orbitals Fe's Mössbauer splittings were mostly 1.6 to 3 times too large."}, "notes": ["The gradients are for atoms at rest. Vzz is the tensor's principal value of largest size. A coupling is the size of eQVzz/h, for the isotope's tabulated quadrupole moment Q (Stone, IAEA, INDC(NDS)-0833, 2021). A site's number counts its element's sites in the structure's order.", "The gradients are those of the magnetic state, whose order, uneven filling of the orbitals or slight distortion can give a site a gradient or an asymmetry that the structure's symmetry forbids. Where it makes a site's atoms differ, the largest is given. An NQR line leaves out the hyperfine field of that order, which would split it.", "The remaining notes are on the crystal's structure and ground state.", "Without a U, r²SCAN can turn an insulating oxide or halide with moments into a metal.", "r²SCAN can give a metal moments that are too large, or that the real one lacks, and can choose the wrong order."], "caution": "The crystal's structure or ground state is in some doubt; see the notes after the results.", "structure": {"cell": {"a": 8.354}, "sites": [["Mg", "24d", 0, 0.25, 0.25], ["Al", "4a", 0, 0, 0], ["O", "8c", 0.25, 0.25, 0.25], ["O", "24e", 0.2283, 0, 0]], "relaxed_in": "r²SCAN", "starting_structure": "a calculated one from the Alexandria database"}, "values": {"sites": {"Mg": {"Vzz_1e21_V_per_m2": -0.52, "asymmetry": 0.76, "Vzz_axis": "along ⟨110⟩", "isotope": "25Mg", "quadrupole_coupling_size_MHz": 2.5, "highest_NQR_line_MHz": 0.689}, "Al": {"Vzz_1e21_V_per_m2": 0.0}, "O1": {"Vzz_1e21_V_per_m2": 0.0}, "O2": {"Vzz_1e21_V_per_m2": 0.62, "asymmetry": 0.0, "isotope": "17O", "quadrupole_coupling_size_MHz": 0.383, "highest_NQR_line_MHz": 0.115}}}, "ground_state": {"method": "r²SCAN", "program": "dft", "energy_above_hull_meV_per_atom": 111, "magnetic_order": "ferromagnetic", "kind_of_order_is_decided_in_this_method": false}, "notes_on_the_results": {"notes": ["At O2, a coarser mesh of k-points may change the gradient by up to a quarter, or by 0.04 × 10²¹ V/m² where it is small.", "The remaining notes are on the crystal's structure and ground state.", "The magnetic order is undecided, since no order with opposed spins was tried.", "The ground state's Fermi level lies about 0.2 eV below a gap of about 6.0 eV, with 1 hole between them for every 15 atoms."]}, "run_times": {"this_property": ["r²SCAN single point with electric field gradients (15 atoms, 11×11×11 k-mesh, spin-polarised): 13 s on 16 vCPUs (AMD EPYC).", "r²SCAN single point with electric field gradients (15 atoms, 9×9×9 k-mesh, spin-polarised): 29 s on 4 vCPUs (AMD EPYC).", "Together these used 5.4 vCPU-minutes."]}}